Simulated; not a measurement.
{"formula": "MgP4O11", "space_group": "P2_1/c", "property": "electric field gradients and quadrupole couplings", "method": {"name": "r²SCAN", "program": "dft", "known_error": "In our tests on 74 crystals, 83 quadrupole couplings of various elements lay typically 10% from the measured ones, and within 25% four times in five, though small ones can be far off."}, "notes": ["The gradients are for atoms at rest. Vzz is the tensor's principal value of largest size. A coupling is the size of eQVzz/h, for the isotope's tabulated quadrupole moment Q (Stone, IAEA, INDC(NDS)-0833, 2021). A site's number counts its element's sites in the structure's order.", "The remaining notes are on the crystal's structure and ground state.", "The gap in r²SCAN is typically 20 to 30% too narrow, by our tests."], "caution": "Some of these results are doubtful; see the notes after them.", "values": {"sites": {"Mg": {"Vzz_1e21_V_per_m2": 0.53, "asymmetry": 0.82, "Vzz_axis": "at 77° to its shortest bond (to O)", "isotope": "25Mg", "quadrupole_coupling_size_MHz": 2.53, "highest_NQR_line_MHz": 0.688}, "P1": {"Vzz_1e21_V_per_m2": -7.26, "asymmetry": 0.28}, "P2": {"Vzz_1e21_V_per_m2": -6.57, "asymmetry": 0.38}, "P3": {"Vzz_1e21_V_per_m2": -9.83, "asymmetry": 0.44}, "P4": {"Vzz_1e21_V_per_m2": -9.76, "asymmetry": 0.45}, "O1": {"Vzz_1e21_V_per_m2": 8.31, "asymmetry": 0.04, "isotope": "17O", "quadrupole_coupling_size_MHz": 5.14, "highest_NQR_line_MHz": 1.54}, "O2": {"Vzz_1e21_V_per_m2": 8.41, "asymmetry": 0.11, "isotope": "17O", "quadrupole_coupling_size_MHz": 5.21, "highest_NQR_line_MHz": 1.56}, "O3": {"Vzz_1e21_V_per_m2": 8.44, "asymmetry": 0.05, "isotope": "17O", "quadrupole_coupling_size_MHz": 5.23, "highest_NQR_line_MHz": 1.57}, "O4": {"Vzz_1e21_V_per_m2": 8.39, "asymmetry": 0.17, "isotope": "17O", "quadrupole_coupling_size_MHz": 5.19, "highest_NQR_line_MHz": 1.55}, "O5": {"Vzz_1e21_V_per_m2": 13.6, "asymmetry": 0.29, "isotope": "17O", "quadrupole_coupling_size_MHz": 8.41, "highest_NQR_line_MHz": 2.48}, "O6": {"Vzz_1e21_V_per_m2": 14.4, "asymmetry": 0.2, "isotope": "17O", "quadrupole_coupling_size_MHz": 8.89, "highest_NQR_line_MHz": 2.65}, "O7": {"Vzz_1e21_V_per_m2": 8.64, "asymmetry": 0.13, "isotope": "17O", "quadrupole_coupling_size_MHz": 5.35, "highest_NQR_line_MHz": 1.6}, "O8": {"Vzz_1e21_V_per_m2": 8.5, "asymmetry": 0.06, "isotope": "17O", "quadrupole_coupling_size_MHz": 5.26, "highest_NQR_line_MHz": 1.58}, "O9": {"Vzz_1e21_V_per_m2": 15.2, "asymmetry": 0.21, "isotope": "17O", "quadrupole_coupling_size_MHz": 9.39, "highest_NQR_line_MHz": 2.79}, "O10": {"Vzz_1e21_V_per_m2": 13.3, "asymmetry": 0.44, "isotope": "17O", "quadrupole_coupling_size_MHz": 8.23, "highest_NQR_line_MHz": 2.38}, "O11": {"Vzz_1e21_V_per_m2": 13.9, "asymmetry": 0.3, "isotope": "17O", "quadrupole_coupling_size_MHz": 8.63, "highest_NQR_line_MHz": 2.54}}}, "structure": {"cell": {"a": 5.367, "b": 22.275, "c": 7.466, "beta": 110.93}, "sites": [["Mg", "4e", 0.0012, 0.114, 0.1343], ["P", "4e", 0.306, 0.5712, 0.8062], ["P", "4e", 0.3296, 0.1788, 0.5565], ["P", "4e", 0.3962, 0.5358, 0.2013], ["P", "4e", 0.4018, 0.1947, 0.9704], ["O", "4e", 0.0749, 0.5741, 0.6291], ["O", "4e", 0.095, 0.1559, 0.4023], ["O", "4e", 0.1946, 0.1811, 0.0504], ["O", "4e", 0.2101, 0.5467, 0.3011], ["O", "4e", 0.2281, 0.5448, 0.9723], ["O", "4e", 0.2599, 0.1941, 0.737], ["O", "4e", 0.344, 0.6624, 0.4775], ["O", "4e", 0.3442, 0.066, 0.2529], ["O", "4e", 0.4211, 0.6357, 0.8775], ["O", "4e", 0.4425, 0.0367, 0.7013], ["O", "4e", 0.4714, 0.2343, 0.5058]], "relaxed_in": "r²SCAN", "starting_structure": "a measured one from the Crystallography Open Database"}, "ground_state": {"method": "r²SCAN", "program": "dft", "energy_above_hull_meV_per_atom": 0, "magnetic_order": "none"}, "notes_on_the_results": {"notes": ["Where the asymmetry is near 1, Vzz's sign and axis say little."]}, "run_times": {"this_property": ["r²SCAN single point with electric field gradients (64 atoms, 48 k-points): 34 s on 16 vCPUs (AMD EPYC)."]}}